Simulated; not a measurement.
{"formula": "Cr2Ni5Rh5", "space_group": "C2/m", "property": "electric field gradients and quadrupole couplings", "method": {"name": "r²SCAN", "program": "our DFT code", "known_error": "In our tests on 74 crystals, none a known magnet or with a U, 83 quadrupole couplings lay typically 10% from the measured ones, but small ones can be far off, and in four salts with nearly degenerate d orbitals Fe's Mössbauer splittings were mostly 1.6 to 3 times too large."}, "notes": ["The gradients are for atoms at rest. Vzz is the tensor's principal value of largest size. A coupling is the size of eQVzz/h, for the isotope's tabulated quadrupole moment Q (Stone, IAEA, INDC(NDS)-0833, 2021). A site's number counts its element's sites in the structure's order.", "The gradients are those of the magnetic state, whose order, uneven filling of the orbitals or slight distortion can give a site a gradient or an asymmetry that the structure's symmetry forbids. Where it makes a site's atoms differ, the largest is given. An NQR line leaves out the hyperfine field of that order, which would split it.", "The remaining notes are on the crystal's structure and ground state.", "r²SCAN puts the magnetic metals Cr, Fe and Co too low in energy beside many of their compounds, so one that has been made can seem unstable, most of all where that element is among its competing phases.", "r²SCAN can give a metal moments that are too large, or that the real one lacks, and can choose the wrong order."], "caution": "Some of these results are doubtful; see the notes after them.", "values": {"sites": {"Cr": {"Vzz_1e21_V_per_m2": -1.6, "asymmetry": 0.17, "Vzz_axis": "at 62° to its shortest bond (to Rh)", "isotope": "53Cr", "quadrupole_coupling_size_MHz": 5.79, "highest_NQR_line_MHz": 2.91}, "Ni1": {"Vzz_1e21_V_per_m2": -1.91, "asymmetry": 0.07, "isotope": "61Ni", "quadrupole_coupling_size_MHz": 7.48, "highest_NQR_line_MHz": 3.74}, "Ni2": {"Vzz_1e21_V_per_m2": 1.24, "asymmetry": 0.33, "isotope": "61Ni", "quadrupole_coupling_size_MHz": 4.86, "highest_NQR_line_MHz": 2.47}, "Ni3": {"Vzz_1e21_V_per_m2": 0.69, "asymmetry": 0.23, "isotope": "61Ni", "quadrupole_coupling_size_MHz": 2.71, "highest_NQR_line_MHz": 1.37}, "Rh1": {"Vzz_1e21_V_per_m2": 1.7, "asymmetry": 0.27}, "Rh2": {"Vzz_1e21_V_per_m2": 3.05, "asymmetry": 0.79}, "Rh3": {"Vzz_1e21_V_per_m2": 2.27, "asymmetry": 0.34}}}, "structure": {"cell": {"a": 11.17, "b": 3.661, "c": 8.188, "beta": 117.12}, "sites": [["Cr", "4i", 0.3418, 0, 0.0054], ["Ni", "2a", 0, 0, 0], ["Ni", "4i", 0.0826, 0, 0.7486], ["Ni", "4i", 0.1647, 0, 0.4993], ["Rh", "2d", 0, 0.5, 0.5], ["Rh", "4i", 0.2503, 0, 0.2432], ["Rh", "4i", 0.4171, 0, 0.7504]], "relaxed_in": "r²SCAN", "starting_structure": "a calculated one from the Alexandria database"}, "ground_state": {"method": "r²SCAN", "program": "our DFT code", "energy_above_hull_meV_per_atom": 86, "magnetic_order": "ferrimagnetic"}, "notes_on_the_results": {"notes": ["By Löwdin's projections, Cr's d orbitals hold 4.98 electrons, and dxy + dx²−y² − (dxz + dyz)/2 − dz² is −0.02, with z along the axis of Vzz. These counts move charge from anions to cations, so they compare only between sites with like neighbours, and to about 0.03 electron. A positive imbalance makes Vzz more positive, but uneven p orbitals, which aren't counted, often outweigh it.", "The gradient at Ni1, Ni2 and Ni3 is less sure than the known error says. In our repeats of gradients over 0.3 × 10²¹ V/m² that passed our other checks, our DFT code's and VASP's sizes differed by over a quarter at 17 of 48 sites of Ni and 12 of 44 of Ir, against 4% of all others.", "At Ni1, Ni2, Ni3, Rh1, Rh2 and Rh3, a coarser mesh of k-points may change the gradient by up to a quarter, or by 0.04 × 10²¹ V/m² where it is small.", "The remaining notes are on the crystal's structure and ground state.", "The ground state leaves out spin–orbit coupling, which is strong on Rh, and can change or remove the moments, and with them the order and any gap."]}, "run_times": {"this_property": ["Our DFT code, r²SCAN single point with electric field gradients, 2 runs (12 atoms, spin-polarised): 2.8 min (735 k-points) and 4.3 min (1,344 k-points) on 16 vCPUs (Intel Xeon).", "Our DFT code, r²SCAN single point (12 atoms, 784 k-points, spin-polarised): 93 s on 16 vCPUs (AMD EPYC).", "Together these used 2.3 vCPU-hours."]}}